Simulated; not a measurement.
{"formula": "Ca2ScAu4Ga3", "space_group": "P-4m2", "property": "orbital make-up of the electronic states", "method": {"name": "r²SCAN, with Löwdin's projections of the states", "program": "our DFT code", "known_error": "In our tests on 61 crystals, our DFT code and VASP agreed within 0.05 eV on a centre and 1 point on a share nine times in ten, but another choice of orbitals often changes a share by 10 to 60% of itself, and typically moves a centre by 0.1 eV, or by 0.3 for an early metal's d and 0.7 for a metal's p."}, "notes": ["Our DFT code projects the states on free atoms' orbitals, made orthogonal by Löwdin's method, and our own script averages over energy, so counts and shares are approximate.", "A shell's centre is the mean energy of the middle 80% of its filled states, over all its element's atoms, and its marks are the means around their 10% and 90% points. Its count includes its share of the bonds, so a formally empty shell has one too.", "Energies are from the Fermi level, and states are counted down to −12 eV, or −17 for Sc 3d, Ga 4s and Ga 4p. A shell may have gaps between its marks, so its centre is a mean and needn't be a level. Weight in a distant band can pull a mark far out, and the centre too.", "Densities of states are of both spins, and are converged to about 5%, except beside narrow peaks and in dips. Those at the Fermi level are averaged over about 0.1 eV, so beside a steep edge they take in its tail.", "The rest of the states lies in shells that aren't named, such as most elements' outer s, or in no orbital, as between the atoms. Most metals' empty p shells aren't projected on, so their neighbours' counts and shares take in part of that weight.", "The empty d shell of Ca is projected on for the shares, and not for the counts.", "The d shells of Ca and Sc are wide enough to take in part of the neighbours' states, so their weight in the filled states and at the Fermi level can be too high.", "These states are calculated without spin–orbit coupling, which would split Au 5d."], "structure": {"cell": {"a": 4.345, "c": 11.13}, "sites": [["Ca", "2g", 0, 0.5, 0.2689], ["Sc", "1a", 0, 0, 0], ["Au", "1c", 0.5, 0.5, 0.5], ["Au", "1d", 0, 0, 0.5], ["Au", "2g", 0, 0.5, 0.8513], ["Ga", "1b", 0.5, 0.5, 0], ["Ga", "2g", 0, 0.5, 0.6274]], "relaxed_in": "r²SCAN", "starting_structure": "a calculated one from the Alexandria database"}, "values": {"filled_shells": {"Sc 3d": {"electrons_per_atom": 1.8, "centre_eV": -2.24, "lower_mark_eV": -5.8, "upper_mark_eV": -0.2}, "Au 5d": {"electrons_per_atom": 9.6, "centre_eV": -5.22, "lower_mark_eV": -6.2, "upper_mark_eV": -4.0}, "Ga 4s": {"electrons_per_atom": 1.5, "centre_eV": -6.59, "lower_mark_eV": -9.0, "upper_mark_eV": -1.8}, "Ga 4p": {"electrons_per_atom": 2.8, "centre_eV": -2.93, "lower_mark_eV": -6.3, "upper_mark_eV": -0.4}}, "states_at_the_fermi_level_per_eV_per_atom": 0.51, "mean_states_per_eV_per_atom_in_ranges_from_the_fermi_level": {"−1.5 to 0 eV": 0.44, "−0.3 to 0 eV": 0.52, "0 to 0.3 eV": 0.58, "0 to 1.5 eV": 0.48}, "shares_at_the_fermi_level_percent": {"Ga 4p": 37, "Sc 3d": 19, "Ca 3d": 16, "Au 5d": 8, "Ga 4s": 4, "the rest": 15}, "states_at_the_fermi_level_per_eV_per_atom_of_its_element": {"Ca 3d": 0.42, "Sc 3d": 0.98, "Au 5d": 0.11, "Ga 4s": 0.06, "Ga 4p": 0.63}}, "ground_state": {"method": "r²SCAN", "program": "our DFT code", "energy_above_hull_meV_per_atom": 99, "magnetic_order": "none"}, "notes_on_the_results": {"notes": ["Within 1.5 eV of the Fermi level the density of states, per eV and atom and averaged over about 0.1 eV, is highest (0.62) at +0.25 eV. Within 1.5 eV of the Fermi level it is lowest (0.34) at +1.05 eV."]}, "run_times": {"this_property": ["Our DFT code, r²SCAN single point with density of states, 2 runs (10 atoms, 256 k-points, 1,350-point k-mesh for the density of states): 18 to 20 s each on 16 vCPUs (AMD EPYC).", "Of these, the runs added for the analysis of the shells (methods run: r²SCAN) used 5.3 vCPU-minutes.", "Of these, the runs added for the analysis of the Fermi level (methods run: r²SCAN) used 4.8 vCPU-minutes.", "A calculation may also rest on runs that weren't added for it."]}}